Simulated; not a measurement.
{"formula": "MgZr2Zn3", "space_group": "P4/mmm", "property": "magnetic ground state among collinear orders", "method": {"name": "r²SCAN", "program": "dft", "known_error": "On metals with no moment on V to Ni or in an f shell in our tests, it told rightly whether a magnet has a net moment or is an antiferromagnet in 4 of 7, gave moments to 7 of 18 that have no magnetic order, and made weak magnets' moments several times too large. Its competing phases and elements may have used any of our builds. Put on one zero, their energies agreed within 0.13 meV per atom in nine of ten, but about one magnetic run in fifty ended in another state."}, "notes": ["The moments are spins alone, and a site's is that within a sphere whose radius is about 0.4 of its atom's shortest bond."], "caution": "Some of these results are doubtful; see the notes after them.", "values": {"magnetic_order": "ferromagnetic", "kind_of_order_is_decided_in_this_method": false, "net_moment_μB_per_formula_unit": 0.83, "magnetisation_T": 0.09, "site_moments_μB": {"Zr": 0.26}, "spin_polarisation_at_fermi_level_percent": -16, "list_of_orders": [{"order": "parallel spins", "energy_meV_per_magnetic_atom": 0}, {"order": "no moments", "energy_meV_per_magnetic_atom": 1.2}]}, "structure": {"cell": {"a": 3.091, "c": 11.278}, "sites": [["Mg", "1a", 0, 0, 0], ["Zr", "2g", 0, 0, 0.3288], ["Zn", "1d", 0.5, 0.5, 0.5], ["Zn", "2h", 0.5, 0.5, 0.1576]], "relaxed_in": "r²SCAN", "starting_structure": "a calculated one from the Alexandria database"}, "ground_state": {"method": "r²SCAN", "program": "dft", "energy_above_hull_meV_per_atom": 60}, "notes_on_the_results": {"notes": ["By their coarse meshes of k-points, the list's energies can be several meV off.", "The polarisation is averaged over about 0.1 eV, and is negative since it favours the minority spin.", "The magnetic order is undecided, since the lowest states are too close to rank with confidence. One of them has no moments, and the values are for another. DFT often gives a metal weak moments that the real one lacks, so this one's may not be real.", "This is the lowest state found from 13 collinear starts. The list's distances and energies, per Zr, are from rougher runs with fewer k-points, on the structure relaxed from parallel spins. With the two compared states relaxed and with the full k-points, the best other state lies 1.6 meV per Zr higher."]}}